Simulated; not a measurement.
{"property": "capture of carriers at a defect's level", "host": "zinc-blende GaAs", "formula": "GaAs", "space_group": "F-43m", "defect": "F on a site of As", "symbol": "F_As", "level": "(+1/0)", "series": ["Capture at the levels of F_As in zinc-blende GaAs", "Capture at the (+1/0) level of F_As in zinc-blende GaAs, alone and with a neighbouring defect", "Capture at the (+1/0) level of defects on a site of As in zinc-blende GaAs", "Capture at the (+1/0) level of F on an anion's site, in several hosts"], "method": "Every value is calculated by DFT, and not measured, in our plane-wave PAW DFT code. Each is under its method's name: the screened hybrid HSE06; DD-r²SCAN, which is r²SCAN with a share of 1/ε∞ = 0.086 of unscreened exact exchange; the middle-range hybrid HISS; or plain r²SCAN, whose gap is too narrow. The cell has 216 sites, on r²SCAN's lattice, with one mean-value k-point and smooth cutoffs centred on 510 eV (HSE06 and HISS) and 570 eV (DD-r²SCAN and r²SCAN). The defect's runs and the band edges take large frozen cores for As. Each charge's start came from a search of many sites, shapes and spins in r²SCAN and HSE06. HSE06 relaxed those starts. To find two states that a downhill path joins, one charge's structure is then given the other charge and relaxed. Each method relaxed both states at those spins, and followed each along the line through the minima, with closed shells kept unpolarised. Lower electronic states were searched for at both minima's structures, and not at the other points. The points take a looser SCF tolerance than the default, which moved a test's energy by under 0.2 meV. Where the carrier leaves its orbital on the defect, the difference of the two curves is extended as a straight line. Levels have Kumagai and Oba's correction (Phys. Rev. B 89, 195205), and count from that method's own band edges. The ions beyond the cell are added, as a second vibration that a point charge displaces, to the relaxation energies, Huang–Rhys factors, light, barriers and cross-sections. Cross-sections follow Alkauskas, Yan and Van de Walle (Phys. Rev. B 90, 075202), on each method's anharmonic curves. All take HSE06's electron–phonon coupling with the bands within 26 meV of the edge, uncorrected for the cell's charge, and a point charge's Sommerfeld factor at HSE06's harmonic mean mass. That analysis is by our own code. There is no spin–orbit coupling, dispersion term, vibrational entropy or narrowing of the gap by vibrations.", "lab_check": {"result": "This kind missed most of the marks that were set before it was compared with measurements. Only its levels passed. The figures are HSE06's, mostly for Si, Ge and GaN, and no gate oxide or silicon nitride was checked.", "levels": "Passed in HSE06 and DD-r²SCAN, and missed in the other two. 55 of 57 were found, and missed by 0.13 eV on average (10% of the gap), and by up to 0.67. DD-r²SCAN's missed by 0.13, HISS's by 0.18 and r²SCAN's by 0.28. Differences within a host missed by 0.14 eV, which is 90% of their mean size, though those over 0.2 eV had the right sign in 93% of pairs. The only three in oxides (Ga₂O₃ and ZnO) were all about 0.4 eV too shallow (34 to 71% of their depth). HSE06's gaps of GaN and AlN are 8% too narrow, and the other hybrids' 5 to 16% too wide. Oxides' gaps may be further off.", "relaxation_energies": "Missed. 20 were too large by 0.17 eV on average (53% of the measured mean), as an offset and not a factor, and the other hybrids' were larger still. In GaN about 0.07 eV of that comes from how the measured ones are defined. Changes within a host were good to 28%, and those over 0.1 eV had the right sign in 96% of pairs. Ten phonon energies were 37% too low, largely as they leave out the ions beyond the cell.", "light": "Missed. All 16 energies were too low, by 0.45 eV on average (17%; DD-r²SCAN's missed by 12% and HISS's by 11%) and by up to 1.3 in ZnO, though changes over 0.2 eV within a host all had the right sign. Ten widths in GaN were within 11% on average, but their order was unreliable.", "cross_sections": "Missed badly. 30 of 44 got a value. The 16 that release under three times their relaxation energy were off by a median factor of 10, and by up to 10⁵. The other 14 were off by a median factor of about 6,000, and by up to 10¹⁰ or more, nearly all too low, as were all 7 at attractive centres.", "barriers": "Missed. The cross-sections' own had a value for only 11, which missed by 0.02 eV on average, or as much as their size. Of the 16 classical barriers on the curves, 8 were under 0.1 eV, and the rest were 0.12 to 2.3 eV. So a high barrier or a small cross-section here doesn't show that the real capture is slow."}, "known_error": "A random sample, of 69 levels of 25 defects, was repeated in HSE06 in a cell about twice as large, at one k-point. In gaps over 2 eV the levels moved by 0.3% of the gap on average, the relaxation energies by 1.5% of their mean and the barriers by 5% of theirs. In narrower gaps those were 1.3%, 7% and 27%, the last mostly in a few cases. Cross-sections typically moved under twofold, but at worst by over 10⁵ (in Ge). By the later, fuller set of those repeats, about one in nine distances between the minima, and one in seven Huang–Rhys factors, moved by 10% or more. Searching 26 crossings in all coordinates changed their barriers by about 20% of their mean, and lowered 5 by over 0.1 eV. In a small cell, VASP's HSE06 repeated 172 sums of the two relaxation energies to 0.3% of their mean in the wider gaps, and to 0.5% in the narrower. In one more it ended in another electronic state, and was 55% higher. A barrier that rests on an extended curve is rough. Searching 47 defects again, with three times the random moves, found a state that was over 0.1 eV lower at 5 of their 154 stable charges (3%), all in oxides.", "definitions": "Q is the mass-weighted distance along the straight line from the higher charge's minimum (x = 0) to the lower's (x = 1). A charge's relaxation energy is its energy at the other's structure above its own minimum. Its phonon energy is from the cell's curvature along Q about that minimum, and its Huang–Rhys factor counts the phonons in its relaxation. A barrier on the curves is the least classical energy at which the two states meet, with the carrier at its band's edge. Tunnelling or a crossing off the line can make a real activation energy far lower, and a repulsive centre's field adds to it. Marcus's is (released − λ)²/4λ, for the mean relaxation energy λ, where the two are within twofold. A capture is inverted if it releases more than the final charge's relaxation energy. Light's energies are vertical ones, between the level and that band's edge. They're given where they lie in the gap and both charges keep the carrier on the defect, and don't show that it glows. A width is at half height, for a Gaussian. It takes one vibration along the line for all those in the cell, and so is narrower than they would give wherever soft and stiff ones both take part. A cross-section is for direct capture by many phonons alone, into one final structure, and is the coefficient over √(3kT/m), with the density-of-states mass. It leaves out capture through excited or hydrogen-like states, other vibrations, Auger capture and light, so a real one can be far larger. The carrier is taken to be in its band, though many oxides trap holes by themselves. A host's atom between the sites, with an empty site beside it, has sometimes just swung aside by about 1 Å, with its bonds whole. A small v is a vacancy.", "notes_with_values_in_HSE06_unless_they_name_another_method": ["Some of these results are doubtful; see the notes after them."], "band_gap_eV": {"HSE06": 1.35, "DD-r²SCAN": 1.35, "HISS": 1.72, "r²SCAN": 0.96}, "level_above_valence_band_eV": {"HSE06": 0.29, "DD-r²SCAN": 0.33, "HISS": 0.61, "r²SCAN": 0.09}, "distance_between_the_minima_u½Å": {"HSE06": 10.36, "DD-r²SCAN": 10.38, "HISS": 10.58, "r²SCAN": 10.11}, "longest_move_of_an_atom_Å": {"HSE06": 0.88, "DD-r²SCAN": 0.9, "HISS": 0.92, "r²SCAN": 0.86}, "part_of_each_relaxation_energy_from_ions_beyond_the_cell_eV": 0.01, "states": [{"charge": 1, "net_spin_μB": 1, "structure_in_HSE06": "One F lies 0.94 Å from a 4-fold site of As, with 2 Ga at 2.02 to 2.04 Å.", "relaxation_is_a_rough_one_from_an_extended_curve_in": "HSE06, DD-r²SCAN, HISS and r²SCAN", "relaxation_energy_eV": {"HSE06": 0.72, "DD-r²SCAN": 0.69, "HISS": 0.99, "r²SCAN": 0.62}, "phonon_energy_meV": {"HSE06": 9, "DD-r²SCAN": 10, "HISS": 11, "r²SCAN": 9}, "Huang_Rhys_factor": {"HSE06": 76.0, "DD-r²SCAN": 70.0, "HISS": 93.0, "r²SCAN": 68.0}}, {"charge": 0, "net_spin_μB": 0, "structure_in_HSE06": "One F lies between the sites, with 2 Ga at 2.02 to 2.03 Å. A 4-fold site of As is empty, 1.18 Å from the F. Of the host's other atoms, these have drawn together: Ga–Ga from 4.01 to 2.81 Å.", "relaxation_energy_eV": {"HSE06": 0.85, "DD-r²SCAN": 0.82, "HISS": 0.84, "r²SCAN": 0.77}, "phonon_energy_meV": {"HSE06": 15, "DD-r²SCAN": 14, "HISS": 15, "r²SCAN": 14}, "Huang_Rhys_factor": {"HSE06": 57.0, "DD-r²SCAN": 56.0, "HISS": 57.0, "r²SCAN": 53.0}}], "electron_capture": {"reaction": "F_As(+1) + e⁻ → F_As(0)", "centre": "attractive", "energy_released_eV": {"HSE06": 1.06, "DD-r²SCAN": 1.02, "HISS": 1.11, "r²SCAN": 0.87}, "barrier_on_the_curves_eV": {"HSE06": 0.06, "DD-r²SCAN": 0.06, "HISS": 0.15, "r²SCAN": 0.01}, "Marcus's_barrier_eV": {"HSE06": 0.02, "DD-r²SCAN": 0.02, "HISS": 0.01, "r²SCAN": 0.01}, "emitted_light_eV": {"HSE06": 0.21, "DD-r²SCAN": 0.2, "HISS": 0.28, "r²SCAN": 0.1}, "its_width_at_0_K_eV": {"HSE06": 0.13, "DD-r²SCAN": 0.13, "HISS": 0.12}, "doubts_on_the_cross_section": "In DD-r²SCAN the curves cross close to the minimum at which the coupling was taken, where a coupling that is linear in the move vanishes, so the cross-section may be off tenfold or more, mostly by being too small. An attractive centre often captures much faster through its hydrogen-like states.", "direct_multiphonon_cross_section_at_300_K_cm²": {"HSE06": 9e-15, "DD-r²SCAN": 8.5e-15, "HISS": 9e-16}, "its_range_among_the_hybrids_in_decades": 1.0, "in_HSE06": {"coupling_eV_per_u½Å": 0.037, "coupling_taken_at": "F_As(+1)", "Sommerfeld_factor_at_300_K": 3.2, "coefficient_at_300_K_cm³_per_s": 4.3e-07, "cross_section_cm²": {"150 K": 3.6e-15, "450 K": 1.1e-14}, "its_activation_energy_near_300_K_eV": 0.02}}, "hole_capture": {"reaction": "F_As(0) + h⁺ → F_As(+1)", "centre": "neutral", "energy_released_eV": {"HSE06": 0.29, "DD-r²SCAN": 0.33, "HISS": 0.61, "r²SCAN": 0.09}, "barrier_rests_on_an_extended_curve_in": "HISS", "barrier_on_the_curves_eV": {"HSE06": 0.13, "DD-r²SCAN": 0.11, "HISS": 0.07, "r²SCAN": 0.19}, "Marcus's_barrier_eV": {"HSE06": 0.08, "DD-r²SCAN": 0.06, "HISS": 0.03, "r²SCAN": 0.13}, "absorbed_light_that_frees_the_carrier_eV": {"HSE06": 1.14, "DD-r²SCAN": 1.15, "HISS": 1.44, "r²SCAN": 0.86}, "direct_multiphonon_cross_section_at_300_K_cm²": {"HSE06": 1.2e-16, "DD-r²SCAN": 3.1e-16, "HISS": 1.2e-15, "r²SCAN": 9.1e-18}, "its_range_among_the_hybrids_in_decades": 1.0, "in_HSE06": {"coupling_eV_per_u½Å": 0.0053, "coupling_taken_at": "F_As(+1)", "Sommerfeld_factor_at_300_K": 1.0, "coefficient_at_300_K_cm³_per_s": 1.9e-09, "cross_section_cm²": {"150 K": 2e-18, "450 K": 4.2e-16}, "its_activation_energy_near_300_K_eV": 0.1}}, "agreement_between_methods": {"the_level_lies": {"in the gap's lower half": "HSE06, DD-r²SCAN, HISS and r²SCAN"}, "the_lower_barrier_on_the_curves_is": {"the electron's": "HSE06 and r²SCAN", "neither, within 0.05 eV or both too high": "DD-r²SCAN", "the hole's": "HISS"}, "the_electron's_capture_is": {"inverted": "HSE06, DD-r²SCAN, HISS and r²SCAN"}, "the_hole's_capture_is": {"not inverted": "HSE06, DD-r²SCAN, HISS and r²SCAN"}, "range_of_λ_among_the_hybrids_as_percent_of_its_mean": 20}, "atoms_in_HSE06": {"orbital_that_takes_the_carrier": "By Löwdin's projections at x = 0.5 and one k-point, which can make like atoms differ, it has 29% on Ga3 (mostly p) and 20% on Ga4 (mostly p), and 13% on the half of the atoms that is furthest from the defect.", "bonds_and_near_distances_that_change_most_Å_from_+1_to_0": ["Ga3–Ga4 4.220 → 2.812", "Ga4–As1 2.415 → 2.684", "Ga3–As2 2.476 → 2.684", "Ga4–As3 2.400 → 2.483", "Ga4–As4 2.401 → 2.482", "Ga5–As5 2.452 → 2.501"], "columns": "atom | place at x = 0, in Å from the defect's middle | move to x = 1, in Å | moments at x = 0 and 1, in μB | Bader charges likewise", "nearest_atoms": ["F1 | 0.00 0.00 0.00 | -0.08 -0.25 0.07 | 0.04 0.00 | -0.84 -0.84", "Ga1 | 1.28 -0.63 1.43 | 0.02 -0.09 0.03 | 0.02 0.00 | 1.04 1.03", "Ga2 | -1.45 -0.63 -1.30 | -0.03 -0.09 -0.03 | 0.03 0.00 | 1.03 1.02", "Ga3 | -1.46 2.37 1.44 | 0.38 0.06 -0.38 | 0.38 0.00 | 0.60 0.60", "Ga4 | 1.52 2.59 -1.54 | -0.62 -0.16 0.62 | 0.07 0.00 | 0.76 0.60", "As1 | 2.75 0.90 -2.76 | -0.22 0.12 0.22 | 0.00 0.00 | -0.80 -0.78", "As2 | -2.89 0.95 2.87 | 0.20 0.07 -0.20 | 0.05 0.00 | -0.80 -0.78", "As3 | 2.76 3.80 0.11 | -0.05 -0.01 -0.03 | 0.01 0.00 | -0.80 -0.81", "As4 | -0.13 3.81 -2.78 | 0.03 -0.01 0.05 | 0.01 0.00 | -0.81 -0.82", "Ga5 | 4.17 2.36 -4.19 | -0.13 -0.03 0.13 | 0.00 0.00 | 0.81 0.81", "As5 | 5.58 0.93 -5.60 | -0.06 0.03 0.06 | 0.00 0.00 | -0.81 -0.81"]}, "curves_in_HSE06": {"columns": "x | Q in u½Å | the cell's energy in eV above its own minimum, of F_As(+1) | of F_As(0). Brackets mark a point that the curve leaves out, as one charge's electrons are changing their state there or before it, and a dash one that wasn't obtained.", "points": ["-1.29 | -13.38 | 2.418 | –", "-0.95 | -9.86 | 1.389 | (2.545)", "-0.66 | -6.81 | 0.634 | 1.842", "-0.34 | -3.51 | 0.151 | 1.262", "0.00 | 0.00 | 0.000 | 0.839", "0.12 | 1.30 | 0.016 | 0.710", "0.25 | 2.59 | 0.060 | 0.586", "0.38 | 3.89 | 0.125 | 0.463", "0.50 | 5.18 | 0.210 | 0.342", "0.62 | 6.48 | 0.313 | 0.224", "0.75 | 7.77 | 0.422 | 0.117", "0.88 | 9.07 | (0.462) | 0.035", "1.00 | 10.36 | (0.445) | 0.000", "1.26 | 13.10 | (0.723) | 0.276", "1.37 | 14.19 | (1.096) | 0.649", "1.50 | 15.51 | (1.922) | 1.477", "1.60 | 16.62 | (3.140) | 2.695"]}, "host_crystal": {"primitive_cell_Å": ["2.8340 -2.8341 0.0000", "-2.8340 0.0000 -2.8340", "2.8340 2.8341 0.0000"], "supercell_matrix": [[3, 6, 3], [3, 0, 3], [3, 0, -3]], "nearest_image_Å": 17, "means_over_directions_in_r²SCAN": {"optical_permittivity": 11.67, "static_permittivity": 13.6, "mean_longitudinal_optical_phonon_meV": 36}, "masses_of_one_band_and_valley_in_HSE06": {"electron": {"density_of_states": 0.061, "harmonic_mean": 0.061}, "hole": {"density_of_states": 0.58, "harmonic_mean": 0.13}}}, "notes_on_the_results": {"notes_with_values_in_HSE06_unless_they_name_another_method": ["F_As(+1) is never the lowest charge (a negative U), by at least 0.25 eV: +2 and 0 are equal at 0.54 eV from the valence band's edge.", "In F_As(0), F has left its site.", "When the lowest F_As(0) was given a hole, a carrier stayed spread over the cell as it relaxed.", "In HSE06, DD-r²SCAN, HISS and r²SCAN an atom moves by over 0.6 Å, so one straight vibration describes the change only roughly.", "In this host bonds that should be equal can come out slightly unequal. "]}, "run_times": ["HSE06 relaxation and search for lower electronic states in our DFT code, 4 runs (216 atoms): 50 to 65 s each on one H100.", "HSE06 in our DFT code: both charges' relaxations, the points of both curves, and the searches for lower electronic states (216 atoms): 702 s on one H100.", "HSE06 relaxation of the perfect supercell, and band edges in the primitive cell, in our DFT code (216 atoms): 16 s on one H100.", "HSE06 electron–phonon couplings with the band edges in our DFT code (216 atoms): 364 s on one H100.", "DD-r²SCAN in our DFT code: both charges' relaxations, the points of both curves, and the searches for lower electronic states (216 atoms): 1,022 s on one H100.", "DD-r²SCAN relaxation of the perfect supercell, and band edges in the primitive cell, in our DFT code (216 atoms): 19 s on one H200.", "HISS in our DFT code: both charges' relaxations, the points of both curves, and the searches for lower electronic states (216 atoms): 691 s on one H100.", "HISS relaxation of the perfect supercell, and band edges in the primitive cell, in our DFT code (216 atoms): 32 s on one H100.", "r²SCAN in our DFT code: both charges' relaxations, the points of both curves, and the searches for lower electronic states (216 atoms): 5,117 s on 32 vCPUs (AMD EPYC 9755).", "r²SCAN relaxation of the perfect supercell, and band edges in the primitive cell, in our DFT code (216 atoms): 72 s on 32 vCPUs (AMD EPYC)."]}